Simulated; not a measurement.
{"property": "capture of carriers at a defect's level", "host": "β-Ga₂O₃", "formula": "Ga2O3", "space_group": "C2/m", "defect": "Ir on a site of Ga", "symbol": "Ir_Ga", "level": "(+2/+1)", "lies_on": "site 2 of Ga's 2 kinds (6 O at a mean 2.00 Å in the crystal)", "series": ["Capture at the levels of Ir_Ga in β-Ga₂O₃", "Capture at the (+2/+1) level of Ir_Ga in β-Ga₂O₃, alone and with a neighbouring defect", "Capture at the (+2/+1) level of defects on a site of Ga in β-Ga₂O₃", "Capture at the (+2/+1) level of Ir on a cation's site, in several hosts"], "method": "Every value is calculated by DFT, and not measured, in our plane-wave PAW DFT code. Each is under its method's name: the screened hybrid HSE06; DD-r²SCAN, which is r²SCAN with a share of 1/ε∞ = 0.265 of unscreened exact exchange; the middle-range hybrid HISS; or plain r²SCAN, whose gap is too narrow. The cell has 170 sites, on r²SCAN's lattice, with one mean-value k-point and smooth cutoffs centred on 510 eV (HSE06 and HISS) and 570 eV (DD-r²SCAN and r²SCAN). Each charge's start came from a search of many sites, shapes and spins in r²SCAN and HSE06. HSE06 relaxed those starts. To find two states that a downhill path joins, one charge's structure is then given the other charge and relaxed. Each method relaxed both states at those spins, and followed each along the line through the minima, with closed shells kept unpolarised. Lower electronic states were searched for at both minima's structures, and not at the other points. The points take a looser SCF tolerance than the default, which moved a test's energy by under 0.2 meV. Where the carrier leaves its orbital on the defect, the difference of the two curves is extended as a straight line. Levels have Kumagai and Oba's correction (Phys. Rev. B 89, 195205), and count from that method's own band edges. The ions beyond the cell are added, as a second vibration that a point charge displaces, to the relaxation energies, Huang–Rhys factors, light, barriers and cross-sections. Cross-sections follow Alkauskas, Yan and Van de Walle (Phys. Rev. B 90, 075202), on each method's anharmonic curves. All take HSE06's electron–phonon coupling with the bands within 26 meV of the edge, uncorrected for the cell's charge, and a point charge's Sommerfeld factor at HSE06's harmonic mean mass. That analysis is by our own code. There is no spin–orbit coupling, dispersion term, vibrational entropy or narrowing of the gap by vibrations.", "lab_check": {"result": "This kind missed most of the marks that were set before it was compared with measurements. Only its levels passed. The figures are HSE06's, mostly for Si, Ge and GaN, and no gate oxide or silicon nitride was checked.", "levels": "Passed in HSE06 and DD-r²SCAN, and missed in the other two. 55 of 57 were found, and missed by 0.13 eV on average (10% of the gap), and by up to 0.67. DD-r²SCAN's missed by 0.13, HISS's by 0.18 and r²SCAN's by 0.28. Differences within a host missed by 0.14 eV, which is 90% of their mean size, though those over 0.2 eV had the right sign in 93% of pairs. The only three in oxides (Ga₂O₃ and ZnO) were all about 0.4 eV too shallow (34 to 71% of their depth). HSE06's gaps of GaN and AlN are 8% too narrow, and the other hybrids' 5 to 16% too wide. Oxides' gaps may be further off.", "relaxation_energies": "Missed. 20 were too large by 0.17 eV on average (53% of the measured mean), as an offset and not a factor, and the other hybrids' were larger still. In GaN about 0.07 eV of that comes from how the measured ones are defined. Changes within a host were good to 28%, and those over 0.1 eV had the right sign in 96% of pairs. Ten phonon energies were 37% too low, largely as they leave out the ions beyond the cell.", "light": "Missed. All 16 energies were too low, by 0.45 eV on average (17%; DD-r²SCAN's missed by 12% and HISS's by 11%) and by up to 1.3 in ZnO, though changes over 0.2 eV within a host all had the right sign. Ten widths in GaN were within 11% on average, but their order was unreliable.", "cross_sections": "Missed badly. 30 of 44 got a value. The 16 that release under three times their relaxation energy were off by a median factor of 10, and by up to 10⁵. The other 14 were off by a median factor of about 6,000, and by up to 10¹⁰ or more, nearly all too low, as were all 7 at attractive centres.", "barriers": "Missed. The cross-sections' own had a value for only 11, which missed by 0.02 eV on average, or as much as their size. Of the 16 classical barriers on the curves, 8 were under 0.1 eV, and the rest were 0.12 to 2.3 eV. So a high barrier or a small cross-section here doesn't show that the real capture is slow."}, "known_error": "A random sample, of 69 levels of 25 defects, was repeated in HSE06 in a cell about twice as large, at one k-point. In gaps over 2 eV the levels moved by 0.3% of the gap on average, the relaxation energies by 1.5% of their mean and the barriers by 5% of theirs. In narrower gaps those were 1.3%, 7% and 27%, the last mostly in a few cases. Cross-sections typically moved under twofold, but at worst by over 10⁵ (in Ge). By the later, fuller set of those repeats, about one in nine distances between the minima, and one in seven Huang–Rhys factors, moved by 10% or more. Searching 26 crossings in all coordinates changed their barriers by about 20% of their mean, and lowered 5 by over 0.1 eV. In a small cell, VASP's HSE06 repeated 172 sums of the two relaxation energies to 0.3% of their mean in the wider gaps, and to 0.5% in the narrower. In one more it ended in another electronic state, and was 55% higher. A barrier that rests on an extended curve is rough. Searching 47 defects again, with three times the random moves, found a state that was over 0.1 eV lower at 5 of their 154 stable charges (3%), all in oxides.", "definitions": "Q is the mass-weighted distance along the straight line from the higher charge's minimum (x = 0) to the lower's (x = 1). A charge's relaxation energy is its energy at the other's structure above its own minimum. Its phonon energy is from the cell's curvature along Q about that minimum, and its Huang–Rhys factor counts the phonons in its relaxation. A barrier on the curves is the least classical energy at which the two states meet, with the carrier at its band's edge. Tunnelling or a crossing off the line can make a real activation energy far lower, and a repulsive centre's field adds to it. Marcus's is (released − λ)²/4λ, for the mean relaxation energy λ, where the two are within twofold. A capture is inverted if it releases more than the final charge's relaxation energy. Light's energies are vertical ones, between the level and that band's edge. They're given where they lie in the gap and both charges keep the carrier on the defect, and don't show that it glows. A width is at half height, for a Gaussian. It takes one vibration along the line for all those in the cell, and so is narrower than they would give wherever soft and stiff ones both take part. A cross-section is for direct capture by many phonons alone, into one final structure, and is the coefficient over √(3kT/m), with the density-of-states mass. It leaves out capture through excited or hydrogen-like states, other vibrations, Auger capture and light, so a real one can be far larger. The carrier is taken to be in its band, though many oxides trap holes by themselves. A host's atom between the sites, with an empty site beside it, has sometimes just swung aside by about 1 Å, with its bonds whole. A small v is a vacancy.", "notes_with_values_in_HSE06_unless_they_name_another_method": ["In this host HSE06 traps a hole with no defect, about 0.24 eV from its band's edge. So a defect binds one only by as much as its level is deeper than that."], "band_gap_eV": {"HSE06": 4.21, "DD-r²SCAN": 5.54, "HISS": 5.39, "r²SCAN": 3.02}, "level_above_valence_band_eV": {"HSE06": 1.07, "DD-r²SCAN": 1.62, "HISS": 1.42, "r²SCAN": 0.5}, "distance_between_the_minima_u½Å": {"HSE06": 1.38, "DD-r²SCAN": 1.41, "HISS": 1.44, "r²SCAN": 1.31}, "longest_move_of_an_atom_Å": {"HSE06": 0.08, "DD-r²SCAN": 0.09, "HISS": 0.1, "r²SCAN": 0.08}, "part_of_each_relaxation_energy_from_ions_beyond_the_cell_eV": 0.3, "states": [{"charge": 2, "net_spin_μB": 2, "structure_in_HSE06": "One Ir lies on a 6-fold site of Ga, with 6 O at 1.91 to 2.01 Å.", "relaxation_energy_eV": {"HSE06": 0.75, "DD-r²SCAN": 0.81, "HISS": 0.85, "r²SCAN": 0.66}, "phonon_energy_meV": {"HSE06": 45, "DD-r²SCAN": 47, "HISS": 48, "r²SCAN": 42}, "Huang_Rhys_factor": {"HSE06": 14.0, "DD-r²SCAN": 15.0, "HISS": 15.0, "r²SCAN": 12.0}}, {"charge": 1, "net_spin_μB": 1, "structure_in_HSE06": "One Ir lies on a 6-fold site of Ga, with 6 O at 1.95 to 2.04 Å.", "relaxation_energy_eV": {"HSE06": 0.78, "DD-r²SCAN": 0.83, "HISS": 0.87, "r²SCAN": 0.7}, "phonon_energy_meV": {"HSE06": 46, "DD-r²SCAN": 48, "HISS": 48, "r²SCAN": 44}, "Huang_Rhys_factor": {"HSE06": 14.0, "DD-r²SCAN": 15.0, "HISS": 16.0, "r²SCAN": 13.0}}], "electron_capture": {"reaction": "Ir_Ga(+2) + e⁻ → Ir_Ga(+1)", "centre": "attractive", "energy_released_eV": {"HSE06": 3.14, "DD-r²SCAN": 3.92, "HISS": 3.97, "r²SCAN": 2.52}, "barrier_rests_on_an_extended_curve_in": "DD-r²SCAN and HISS", "barrier_on_the_curves_eV": {"DD-r²SCAN": "over 2.5", "HISS": "over 2.5"}, "Marcus's_barrier_eV": {"HSE06": 1.85, "DD-r²SCAN": "over 2.5", "HISS": "over 2.5", "r²SCAN": 1.26}, "emitted_light_eV": {"HSE06": 2.37, "DD-r²SCAN": 3.09, "HISS": 3.11, "r²SCAN": 1.82}, "its_width_at_0_K_eV": {"HSE06": 0.51, "DD-r²SCAN": 0.52, "HISS": 0.53, "r²SCAN": 0.48}, "absorbed_light_that_frees_the_carrier_eV": {"HSE06": 3.9, "DD-r²SCAN": 4.73, "HISS": 4.82}, "doubts_on_the_cross_section": "In HSE06 the capture releases over three times its relaxation energy, where one vibration gives far too little, and other routes usually take over. The coupling along the line is very weak, as it is where symmetry forbids it, so other vibrations, or a band just past the edge, may carry the capture. An attractive centre often captures much faster through its hydrogen-like states.", "direct_multiphonon_cross_section_at_300_K_cm²": {"HSE06": "under 1e-24", "DD-r²SCAN": "under 1e-24", "HISS": "under 1e-24", "r²SCAN": "under 1e-24"}, "in_HSE06": {"coupling_eV_per_u½Å": 0.0007, "coupling_taken_at": "Ir_Ga(+1)", "Sommerfeld_factor_at_300_K": 15.0}}, "hole_capture": {"reaction": "Ir_Ga(+1) + h⁺ → Ir_Ga(+2)", "centre": "repulsive", "energy_released_eV": {"HSE06": 1.07, "DD-r²SCAN": 1.62, "HISS": 1.42, "r²SCAN": 0.5}, "barrier_on_the_curves_eV": {"HSE06": 0.03, "r²SCAN": 0.01}, "Marcus's_barrier_eV": {"HSE06": 0.03, "DD-r²SCAN": 0.2, "HISS": 0.09, "r²SCAN": 0.01}, "emitted_light_eV": {"HSE06": 0.31, "DD-r²SCAN": 0.81, "HISS": 0.57}, "its_width_at_0_K_eV": {"DD-r²SCAN": 0.51}, "absorbed_light_that_frees_the_carrier_eV": {"HSE06": 1.84, "DD-r²SCAN": 2.45, "HISS": 2.28, "r²SCAN": 1.2}, "doubts_on_the_cross_section": "The coupling along the line is very weak, as it is where symmetry forbids it, so other vibrations, or a band just past the edge, may carry the capture. A point charge overstates the repulsion of so heavy or weakly screened a carrier.", "direct_multiphonon_cross_section_at_300_K_cm²": {"HSE06": 1.1e-22, "DD-r²SCAN": 3.1e-24, "HISS": 2.9e-23, "r²SCAN": 1.4e-22}, "its_range_among_the_hybrids_in_decades": 1.6, "in_HSE06": {"coupling_eV_per_u½Å": 0.0013, "coupling_taken_at": "Ir_Ga(+2)", "Sommerfeld_factor_at_300_K": 1.4e-05, "coefficient_at_300_K_cm³_per_s": 6.8e-16, "cross_section_cm²": {"150 K": 3.4e-24, "450 K": 6e-22}, "its_activation_energy_near_300_K_eV": 0.12}}, "agreement_between_methods": {"the_level_lies": {"in the gap's lower half": "HSE06, DD-r²SCAN, HISS and r²SCAN"}, "the_lower_barrier_on_the_curves_is": {"the hole's": "HSE06, DD-r²SCAN, HISS and r²SCAN"}, "the_electron's_capture_is": {"inverted": "HSE06, DD-r²SCAN, HISS and r²SCAN"}, "the_hole's_capture_is": {"inverted": "HSE06, DD-r²SCAN and HISS", "not inverted": "r²SCAN"}, "range_of_λ_among_the_hybrids_as_percent_of_its_mean": 12}, "atoms_in_HSE06": {"orbital_that_takes_the_carrier": "By Löwdin's projections at x = 0.5 and one k-point, which can make like atoms differ, it has 58% on Ir1 (mostly d), 10% on O4 (mostly p) and 8% on O3 (mostly p), and 1% on the half of the atoms that is furthest from the defect.", "bonds_and_near_distances_that_change_most_Å_from_+2_to_+1": ["O2–Ga3 2.210 → 2.127", "O2–Ga4 2.219 → 2.140", "O4–Ir1 1.935 → 2.000", "O4–Ga2 2.027 → 1.964", "O2–Ir1 1.931 → 1.988", "Ga1–O3 2.029 → 1.977"], "columns": "atom | place at x = 0, in Å from the defect's middle | move to x = 1, in Å | moments at x = 0 and 1, in μB | Bader charges likewise", "nearest_atoms": ["Ir1 | 0.00 0.00 0.00 | -0.01 0.00 0.02 | 1.19 0.70 | 2.17 1.89", "O1 | -1.88 0.00 -0.36 | -0.03 0.00 -0.03 | 0.19 0.12 | -1.15 -1.19", "O2 | 1.85 0.00 0.54 | 0.04 0.00 0.08 | 0.10 0.03 | -1.19 -1.23", "O3 | 0.28 1.50 -1.19 | 0.04 0.03 -0.01 | 0.15 0.05 | -1.12 -1.20", "O4 | 0.29 -1.50 -1.19 | 0.05 -0.04 -0.01 | 0.15 0.02 | -1.12 -1.21", "O5 | -0.17 -1.51 1.32 | 0.01 -0.02 0.02 | 0.03 0.01 | -1.22 -1.24", "O6 | -0.17 1.51 1.32 | 0.02 0.03 0.03 | 0.03 0.01 | -1.22 -1.24", "Ga1 | -0.01 3.13 -0.02 | 0.01 -0.03 -0.02 | 0.00 0.00 | 2.05 2.05", "Ga2 | 0.00 -3.13 -0.02 | 0.01 0.03 -0.03 | 0.00 0.00 | 2.05 2.05", "Ga3 | 1.78 1.57 2.09 | -0.01 -0.02 -0.02 | 0.01 0.00 | 2.04 2.04", "Ga4 | 1.78 -1.58 2.10 | -0.01 0.03 -0.02 | 0.01 0.00 | 2.04 2.04"]}, "curves_in_HSE06": {"columns": "x | Q in u½Å | the cell's energy in eV above its own minimum, of Ir_Ga(+2) | of Ir_Ga(+1). Brackets mark a point that the curve leaves out, as one charge's electrons are changing their state there or before it, and a dash one that wasn't obtained.", "points": ["-2.35 | -3.25 | 2.603 | (5.296)", "-1.73 | -2.39 | 1.402 | 3.536", "-0.55 | -0.76 | 0.141 | 1.152", "0.00 | 0.00 | 0.000 | 0.480", "0.25 | 0.35 | 0.029 | 0.270", "0.50 | 0.69 | 0.115 | 0.120", "0.75 | 1.04 | 0.258 | 0.030", "1.00 | 1.38 | 0.457 | 0.000", "1.54 | 2.13 | 1.073 | 0.140", "2.11 | 2.93 | 1.995 | 0.601", "2.70 | 3.74 | (2.748) | 1.401", "3.32 | 4.59 | – | 2.600"]}, "host_crystal": {"primitive_cell_Å": ["0.0000 3.0398 0.0000", "-1.3888 0.0000 5.6410", "6.1283 -1.5199 0.0022"], "supercell_matrix": [[-2, -2, -1], [-4, 1, 0], [1, -1, -2]], "nearest_image_Å": 12.6, "means_over_directions_in_r²SCAN": {"optical_permittivity": 3.78, "static_permittivity": 11.0, "mean_longitudinal_optical_phonon_meV": 80}, "masses_of_one_band_and_valley_in_HSE06": {"electron": {"density_of_states": 0.27, "harmonic_mean": 0.27}, "hole": {"density_of_states": 3.7, "harmonic_mean": 3.6}}}, "run_times": ["HSE06 relaxation and search for lower electronic states in our DFT code, 3 runs (170 atoms): 37 to 58 s each on one H100.", "HSE06 in our DFT code: both charges' relaxations, the points of both curves, and the searches for lower electronic states (170 atoms): 327 s on one H100.", "HSE06 relaxation of the perfect supercell, and band edges in the primitive cell, in our DFT code (170 atoms): 19 s on one H200.", "HSE06 electron–phonon couplings with the band edges in our DFT code (170 atoms): 236 s on one H100.", "DD-r²SCAN in our DFT code: both charges' relaxations, the points of both curves, and the searches for lower electronic states (170 atoms): 535 s on one H100.", "DD-r²SCAN relaxation of the perfect supercell, and band edges in the primitive cell, in our DFT code (170 atoms): 23 s on one H200.", "HISS in our DFT code: both charges' relaxations, the points of both curves, and the searches for lower electronic states (170 atoms): 431 s on one H100.", "HISS relaxation of the perfect supercell, and band edges in the primitive cell, in our DFT code (170 atoms): 51 s on one H200.", "r²SCAN in our DFT code: both charges' relaxations, the points of both curves, and the searches for lower electronic states (170 atoms): 1,531 s on 32 vCPUs (AMD EPYC 9755).", "r²SCAN relaxation of the perfect supercell, and band edges in the primitive cell, in our DFT code (170 atoms): 30 s on 32 vCPUs (AMD EPYC)."]}